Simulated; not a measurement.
{"molecule": "SiH2Et2", "what": "How diethylsilane ionises, takes up an electron and breaks into ions, in the gas", "formula": "C4H12Si", "ligands": {"Et": "ethyl"}, "about": "Each species is calculated as one molecule in vacuum, in its lowest form found. Molecules are chosen to fill series, and some have never been made.", "series": ["The ions of MH2Et2, in the gas", "The ions of SiH2X2, in the gas", "The ions of SiHₙEt2, in the gas", "The ions of SiH₄₋ₙEtₙ, in the gas", "The ions of SiH2Etₙ, in the gas", "Ions by the loss of H from MH2Et2, in the gas", "Ions by the loss of H from SiH2X2, in the gas", "Ions by the loss of H from SiH₄₋ₙEtₙ, in the gas", "Ions by the loss of H from SiH2Etₙ, in the gas", "Ions by the loss of Et from MH2Et2, in the gas", "Ions by the loss of X from SiH2X2, in the gas", "Ions by the loss of Et from SiHₙEt2, in the gas", "Ions by the loss of Et from SiH₄₋ₙEtₙ, in the gas"], "method": {"program": "PySCF 2.15.1, with density fitting. Our own code converges most of its orbitals, by direct minimisation, moves the atoms, and does some of its sums in a faster order.", "structures": "Relaxed in ωB97X-D3(BJ) and def2-TZVP (def2-SVP on C and H past 12 atoms), with core potentials beyond Kr, and with diffuse s and p functions for an anion. Differences of its forces gave the harmonic vibrations. Hirshfeld's charges and spins rest on spherical, spin-restricted Hartree–Fock atoms in their ground configurations, with fractional fillings.", "search": "A neutral's shapes, conformers and spins were searched with the learned potential OrbMol-v2, and then with DFT. Each ion was relaxed in its likely spins, first in def2-SVP, from the neutral's structure, from forms that the potential proposed and, with up to 8 atoms, from stretched and bent ones. It's the lowest form that any start reached, even if its bonds changed. Other isomers weren't searched for, and may lie lower. For SiHEt2⁺, a low form with other bonds that the search had passed over was then tried in ωB97M-V. Whatever its spin, such a further form is given only if, with the shared terms, it's over 0.05 eV below the first in ωB97M-V, and below it in another functional too.", "energies": "Differences of single points on those structures, with all electrons and scalar relativity (X2C), in x2c-TZVPPall with diffuse s, p and d functions (on H, x2c-TZVPall with a diffuse s). Each electronic state is the lowest found in ωB97X-D3(BJ), and the other methods start from it. Open shells are unrestricted, and so is a singlet where that was found to lower it. The main method is ωB97M-V, whose VV10 term is added after convergence, and B2GP-PLYP is a double hybrid. Each species has the spin that is lowest in ωB97M-V, unless all three other functionals put another lower. PBE0, and r²SCAN more so, tend to spread a hole or an extra electron too widely, which makes such ions too stable. An anion counts only if it holds its electron, in ωB97M-V and at its own structure, since the energy of one that doesn't depends on the basis.", "CCSD(T)": "On BHandHLYP's determinant of the same state, in x2c-QZVPPall with diffuse s to f functions (on H, x2c-TZVPPall with diffuse s and p). The empty orbitals are cut to the natural ones with fillings over about 10⁻⁴, and MP2 adds the rest. The valence is correlated, with the outer core of groups 1 to 12 and the filled d shell of groups 13 and 14. It isn't extrapolated to a complete basis.", "shared_terms": "Every method's value includes the same spin–orbit shift, from two-component X2C with Boettger's screening, in a split-valence basis, with 30% exact and 70% non-collinear Slater exchange, whose spin part is scaled where a transition metal's spin would otherwise change. In tests that scaling itself lowered a state by up to 0.14 eV (2% of an ionisation energy), and which states had it isn't recorded. The shift can also miss much of a degenerate level's lowering, which matters most in small radicals of heavy metals. Adiabatic values and thresholds are for 0 K, with the same unscaled zero-point energies. Vertical ones have none. An affinity is positive where the anion lies below the neutral.", "neutrals_whose_search_was_refined_in_PBE0-D3(BJ)_in_dft": ["SiH2Et2", "SiHEt2", "SiH2Et", "C2H5"]}, "checks_against_measurements": ["On 58 measured vertical ionisation energies of main-group molecules (all closed-shell, and mostly halides, hydrides and organics), ωB97M-V is off by a mean of 0.14 eV (1.3%), which passes the limit of 3% that was set beforehand, as do its trends. It had no case like this one, so this counts as unchecked.", "On 34 measured adiabatic ionisation energies of main-group molecules (mostly small hydrides, halides and alkyls, and none of Ga, In, Sn or Zn), ωB97M-V is off by a mean of 0.16 eV (1.6%), which passes the limit of 3% that was set beforehand, as do its trends. It had no case like this one, so this counts as unchecked.", "On 16 measured thresholds of dissociative ionisation (of halomethanes, three hydrides and three carbonyls), ωB97M-V is off by a mean of 0.25 eV (2.1%), which passes the limit of 3% that was set beforehand, as do its trends. It had no case like this one, so this counts as unchecked.", "Vertical affinities and the other thresholds have no check of their own."], "check_of_the_search": "120 of these molecules, of up to 25 atoms, were drawn at random and calculated again from other starts, with twice the search. Of 63 main-group ones, 59 kept their ionisation energies and adiabatic affinity within 0.05 eV (about 0.5% of an ionisation energy), and in 1 a value changed by over 0.2 eV or only one search found the ion. Of 57 with a transition metal, 54 kept their ionisation energies and adiabatic affinity within 0.05 eV (about 0.5% of an ionisation energy), and in none a value changed by over 0.2 eV or only one search found the ion.", "check_in_a_second_code": "Psi4 1.11 repeated ωB97M-V's single points for 56 small molecules drawn at random, from its own first guess and with no search for the electronic state. Of 99 adiabatic ionisation energies and affinities, 88 agree within 0.02 eV (about 0.2% of an ionisation energy, or 1% of an affinity), and 9 differ by over 0.1 eV. In 8 of those Psi4's total energies are the higher, as they would be if it stopped in a higher state. The median difference is 0.3 meV. ", "ionisation": {"vertical_ionisation_energy": {"eV": {"ωB97M-V": 10.23, "PBE0-D3(BJ)": 9.93, "r²SCAN-D4": 9.73, "B2GP-PLYP-D3(BJ)": 10.19, "CCSD(T)": 10.37}, "agreement": "They agree on its sign, and span 0.64 eV (6% of ωB97M-V's).", "of_which_eV": {"spin–orbit": 0.0}}, "adiabatic_ionisation_energy": {"eV": {"ωB97M-V": 9.28, "PBE0-D3(BJ)": 9.12, "r²SCAN-D4": 9.02, "B2GP-PLYP-D3(BJ)": 9.25, "CCSD(T)": 9.39}, "agreement": "They agree on its sign, and span 0.37 eV (4% of ωB97M-V's).", "of_which_eV": {"zero-point": -0.1, "spin–orbit": 0.0}}, "the_ion's_relaxation_from_the_neutral's_structure_in_ωB97M-V_eV": -0.85, "the_orbital_that_is_emptied_in_ωB97M-V": {"percent_on": {"C 2p": 62, "H 1s": 18, "Si 3p": 16}, "rms_radius_Å": 2.0, "without_that_electron_it_is_a": "doublet"}}, "attachment": {"notes": ["At the neutral's structure, SiH2Et2⁻ isn't bound in these calculations, so no vertical affinity is given.", "No form of SiH2Et2⁻ was found that holds its electron and lies less than 1 eV above SiH2Et2, in ωB97X-D3(BJ) and without zero-point energy."]}, "breaking": {"a_threshold_is": "The least energy that an electron has to bring, for two parts at rest in their lowest forms. An ion can appear later than that, since no barrier or rate of breaking is calculated, and attachment happens only at the molecule's resonances, which aren't calculated either. A negative threshold means that the step gives out energy. To break a bond into neutrals or an ion pair, an electron usually has to excite the molecule first, which can take several eV more than the energy given. Only the breaks that are listed were calculated, and another, such as one within a ligand or the loss of H2 or HX, may need less.", "breaks": [{"parts": [{"species": "SiHEt2", "name": "diethylhydridosilicon", "spins": {"SiHEt2": "doublet", "SiHEt2⁺": "singlet", "SiHEt2⁻": "singlet"}, "in_ωB97M-V_eV": {"adiabatic ionisation energy": 6.35, "adiabatic electron affinity": 1.11}}, {"species": "H", "name": "hydrogen atom", "spins": {"H": "doublet", "H⁺": "singlet", "H⁻": "singlet"}, "in_ωB97M-V_eV": {"adiabatic ionisation energy": 13.45, "adiabatic electron affinity": 0.76}}], "thresholds": [{"bond dissociation energy at 0 K": "SiH2Et2 → SiHEt2 + H", "eV": {"ωB97M-V": 4.0, "PBE0-D3(BJ)": 3.75, "r²SCAN-D4": 3.77, "B2GP-PLYP-D3(BJ)": 3.87, "CCSD(T)": 3.97}, "agreement": "They agree on its sign, and span 0.25 eV (6% of ωB97M-V's).", "of_which_eV": {"zero-point": -0.25, "spin–orbit": 0.0}}, {"dissociative ionisation": "e⁻ + SiH2Et2 → SiHEt2⁺ + H + 2 e⁻", "eV": {"ωB97M-V": 10.35, "PBE0-D3(BJ)": 10.28, "r²SCAN-D4": 10.35, "B2GP-PLYP-D3(BJ)": 10.38, "CCSD(T)": 10.51}, "agreement": "They agree on its sign, and span 0.23 eV (2% of ωB97M-V's).", "of_which_eV": {"zero-point": -0.25, "spin–orbit": 0.0}, "dissociation_energy_of_SiH2Et2⁺_into_these_in_ωB97M-V_eV": 1.08}, {"dissociative ionisation": "e⁻ + SiH2Et2 → SiHEt2 + H⁺ + 2 e⁻", "eV": {"ωB97M-V": 17.46, "PBE0-D3(BJ)": 17.39, "r²SCAN-D4": 17.37, "B2GP-PLYP-D3(BJ)": 17.45, "CCSD(T)": 17.57}, "agreement": "They agree on its sign, and span 0.20 eV (1% of ωB97M-V's).", "of_which_eV": {"zero-point": -0.25, "spin–orbit": 0.0}, "dissociation_energy_of_SiH2Et2⁺_into_these_in_ωB97M-V_eV": 8.18}, {"dissociative attachment": "e⁻ + SiH2Et2 → SiHEt2⁻ + H", "eV": {"ωB97M-V": 2.89, "PBE0-D3(BJ)": 2.84, "r²SCAN-D4": 2.88, "B2GP-PLYP-D3(BJ)": 2.94, "CCSD(T)": 2.88}, "agreement": "They agree on its sign, and span 0.10 eV (3% of ωB97M-V's).", "of_which_eV": {"zero-point": -0.32, "spin–orbit": 0.0}}, {"dissociative attachment": "e⁻ + SiH2Et2 → SiHEt2 + H⁻", "eV": {"ωB97M-V": 3.24, "PBE0-D3(BJ)": 3.17, "r²SCAN-D4": 3.09, "B2GP-PLYP-D3(BJ)": 3.37, "CCSD(T)": 3.25}, "agreement": "They agree on its sign, and span 0.28 eV (9% of ωB97M-V's).", "of_which_eV": {"zero-point": -0.25, "spin–orbit": 0.0}}, {"ion pair": "e⁻ + SiH2Et2 → SiHEt2⁺ + H⁻ + e⁻", "eV": {"ωB97M-V": 9.59, "PBE0-D3(BJ)": 9.69, "r²SCAN-D4": 9.67, "B2GP-PLYP-D3(BJ)": 9.87, "CCSD(T)": 9.79}, "agreement": "They agree on its sign, and span 0.28 eV (3% of ωB97M-V's).", "of_which_eV": {"zero-point": -0.25, "spin–orbit": 0.0}}]}, {"parts": [{"species": "SiH2Et", "name": "ethyldihydridosilicon", "spins": {"SiH2Et": "doublet", "SiH2Et⁺": "singlet", "SiH2Et⁻": "singlet"}, "in_ωB97M-V_eV": {"adiabatic ionisation energy": 6.93, "adiabatic electron affinity": 1.27}}, {"species": "C2H5", "name": "ethyl radical", "spins": {"C2H5": "doublet", "C2H5⁺": "singlet", "C2H5⁻": "singlet"}, "in_ωB97M-V_eV": {"adiabatic ionisation energy": 7.99, "adiabatic electron affinity": -0.24}}], "thresholds": [{"bond dissociation energy at 0 K": "SiH2Et2 → SiH2Et + C2H5", "eV": {"ωB97M-V": 3.69, "PBE0-D3(BJ)": 3.47, "r²SCAN-D4": 3.29, "B2GP-PLYP-D3(BJ)": 3.56, "CCSD(T)": 3.64}, "agreement": "They agree on its sign, and span 0.40 eV (11% of ωB97M-V's).", "of_which_eV": {"zero-point": -0.23, "spin–orbit": 0.0}}, {"dissociative ionisation": "e⁻ + SiH2Et2 → SiH2Et⁺ + C2H5 + 2 e⁻", "eV": {"ωB97M-V": 10.62, "PBE0-D3(BJ)": 10.57, "r²SCAN-D4": 10.46, "B2GP-PLYP-D3(BJ)": 10.61, "CCSD(T)": 10.73}, "agreement": "They agree on its sign, and span 0.27 eV (3% of ωB97M-V's).", "of_which_eV": {"zero-point": -0.21, "spin–orbit": 0.0}, "dissociation_energy_of_SiH2Et2⁺_into_these_in_ωB97M-V_eV": 1.34}, {"dissociative ionisation": "e⁻ + SiH2Et2 → SiH2Et + C2H5⁺ + 2 e⁻", "eV": {"ωB97M-V": 11.68, "PBE0-D3(BJ)": 11.63, "r²SCAN-D4": 11.58, "B2GP-PLYP-D3(BJ)": 11.64, "CCSD(T)": 11.73}, "agreement": "They agree on its sign, and span 0.15 eV (1% of ωB97M-V's).", "of_which_eV": {"zero-point": -0.19, "spin–orbit": 0.0}, "dissociation_energy_of_SiH2Et2⁺_into_these_in_ωB97M-V_eV": 2.41}, {"dissociative attachment": "e⁻ + SiH2Et2 → SiH2Et⁻ + C2H5", "eV": {"ωB97M-V": 2.42, "PBE0-D3(BJ)": 2.37, "r²SCAN-D4": 2.22, "B2GP-PLYP-D3(BJ)": 2.48, "CCSD(T)": 2.42}, "agreement": "They agree on its sign, and span 0.26 eV (11% of ωB97M-V's).", "of_which_eV": {"zero-point": -0.29, "spin–orbit": 0.0}}, {"dissociative attachment": "e⁻ + SiH2Et2 → SiH2Et + C2H5⁻", "eV": {"ωB97M-V": 3.93, "PBE0-D3(BJ)": 3.86, "r²SCAN-D4": 3.73, "B2GP-PLYP-D3(BJ)": 3.9, "CCSD(T)": 3.87}, "agreement": "They agree on its sign, and span 0.20 eV (5% of ωB97M-V's).", "of_which_eV": {"zero-point": -0.27, "spin–orbit": 0.0}}, {"ion pair": "e⁻ + SiH2Et2 → SiH2Et⁻ + C2H5⁺ + e⁻", "eV": {"ωB97M-V": 10.42, "PBE0-D3(BJ)": 10.53, "r²SCAN-D4": 10.51, "B2GP-PLYP-D3(BJ)": 10.57, "CCSD(T)": 10.51}, "agreement": "They agree on its sign, and span 0.15 eV (1% of ωB97M-V's).", "of_which_eV": {"zero-point": -0.25, "spin–orbit": 0.0}}]}], "notes": ["In ωB97M-V the lowest dissociative ionisation here is e⁻ + SiH2Et2 → SiHEt2⁺ + H + 2 e⁻, at 10.35 eV. It's the lowest in the other methods too.", "In ωB97M-V the lowest dissociative attachment here is e⁻ + SiH2Et2 → SiH2Et⁻ + C2H5, at 2.42 eV. It's the lowest in the other methods too."]}, "structures": [{"species": "SiH2Et2", "spin": "singlet", "in_ωB97X-D3(BJ)": {"parts": [{"part": "Si", "count": 1, "Hirshfeld_charge_e": 0.32}, {"part": "H", "count": 2, "distances_Å": {"Si–H": 1.493}, "Hirshfeld_charge_e": -0.09}, {"part": "Et", "count": 2, "distances_Å": {"Si–C": 1.876}, "Hirshfeld_charge_e": -0.07}], "angles_degrees": {"C–Si–C": [111], "C–Si–H": [109], "H–Si–H": [108]}, "zero_point_energy_eV": 4.059, "atoms_Å": "Si 0.000 0.000 0.000; H -0.464 1.313 -0.538; H 0.199 -0.926 -1.154; C 1.509 1.130 2.139; C 1.630 0.238 0.898; H 1.110 2.125 1.880; H 0.826 0.691 2.885; H 2.481 1.283 2.635; H 2.027 -0.755 1.174; H 2.358 0.664 0.185; C -0.894 -2.030 1.791; C -1.311 -0.705 1.142; H -1.689 -2.444 2.433; H -0.654 -2.791 1.030; H 0.003 -1.906 2.419; H -2.241 -0.835 0.561; H -1.544 0.047 1.916"}}, {"species": "SiH2Et2⁺", "spin": "doublet", "⟨S²⟩_in_ωB97M-V": 0.75, "starts_relaxed": {"by the learned potential": 28, "by DFT": 3}, "in_ωB97X-D3(BJ)": {"parts": [{"part": "Si", "count": 1, "Hirshfeld_charge_e": 0.51, "Hirshfeld_spin": 0.21}, {"part": "H", "count": 2, "distances_Å": {"Si–H": 1.476}, "Hirshfeld_charge_e": -0.03, "Hirshfeld_spin": 0.02}, {"part": "Et", "count": 1, "distances_Å": {"Si–C": 1.841}, "Hirshfeld_charge_e": 0.11, "Hirshfeld_spin": 0.07}, {"part": "Et", "count": 1, "distances_Å": {"Si–C": 2.16}, "Hirshfeld_charge_e": 0.44, "Hirshfeld_spin": 0.69}], "angles_degrees": {"C–Si–C": [103], "C–Si–H": [98, 100, 117, 118], "H–Si–H": [115]}, "zero_point_energy_eV": 3.961, "atoms_Å": "Si 0.000 0.000 0.000; H -0.712 1.237 -0.379; H -0.010 -1.059 -1.029; C 1.353 1.064 2.292; C 1.499 0.171 1.054; H 0.921 2.045 2.041; H 0.717 0.593 3.058; H 2.335 1.243 2.753; H 1.898 -0.827 1.296; H 2.224 0.616 0.337; C -0.988 -2.078 1.934; C -1.467 -0.799 1.370; H -1.836 -2.481 2.536; H -0.776 -2.841 1.169; H -0.143 -1.961 2.627; H -2.235 -0.829 0.579; H -1.498 0.089 2.021"}}], "run_times": ["ωB97X-D3(BJ) relaxations of a neutral species, with its vibrations, and its single points in four functionals and with spin–orbit coupling, and its ions at that structure, its Hartree–Fock orbitals and its dipole in small fields, in PySCF, 5 runs (1 to 17 atoms): 6 to 707 s each on 4 vCPUs (AMD EPYC).", "CCSD(T) in a quadruple-zeta basis, in PySCF, 9 runs (16 to 17 atoms): 144 to 1,233 s each on 8 vCPUs (AMD EPYC, Intel Xeon).", "search over the ions' shapes, conformers and spins, with the learned potential OrbMol-v2, 4 runs (7 to 17 atoms): 35 to 96 s each on 4 vCPUs (AMD EPYC).", "ωB97X-D3(BJ) relaxations of a cation, with its vibrations, and its single points in four functionals and with spin–orbit coupling, in PySCF, 6 runs (1 to 17 atoms): 4 to 685 s each on 4 vCPUs (AMD EPYC).", "ωB97X-D3(BJ) relaxations of an anion, in PySCF (17 atoms): 201 s on 4 vCPUs (AMD EPYC).", "ωB97X-D3(BJ) relaxations of an anion, with its vibrations, and its single points in four functionals and with spin–orbit coupling, in PySCF, 4 runs (1 to 16 atoms): 4 to 498 s each on 4 vCPUs (AMD EPYC, Intel Xeon).", "CCSD(T) in a quadruple-zeta basis, in PySCF, 9 runs (1 to 10 atoms): 4 to 212 s each on 4 vCPUs (AMD EPYC)."]}